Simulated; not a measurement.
{"title": "A matched pair for the selective deposition of Mo: MoO₂Cl₂, with hexyne as the inhibitor, on Pt(111) and on HfO₂", "precursor": "MoO₂Cl₂ [dichlorodioxomolybdenum]", "inhibitor": "hexyne [3-hexyne]", "co-reactant": "H₂ [hydrogen]", "series": ["Selective deposition: MoO₂Cl₂ [dichlorodioxomolybdenum], after hexyne [3-hexyne], on two surfaces. The first is each member in turn, and the second is amorphous HfO₂ with 6.7 OH per nm²", "Selective deposition: MoO₂Cl₂ [dichlorodioxomolybdenum], after each inhibitor, on two surfaces. The first is bare Pt(111), and the second is amorphous HfO₂ with 6.7 OH per nm²"], "method": "Plane-wave PAW DFT, on periodic slabs. Learned potentials quenched any glass and proposed the poses and paths, and r²SCAN+rVV10 refined the lowest, so it gives the structures, bond lengths and charges. The other functionals' energies are single points on those structures, with hybrids only where the slab has a gap. A lower pose or path may exist, and only a few sorts of first reaction were searched. On a layer those were up to three sorts at what is left of the surface, and one attack on the inhibitor.", "known_errors": "Such calculations failed our test of whether they predict a measured selectivity. A kinetic rule, which we fixed beforehand, turned their energies into a call of growth on one surface, on the other, or with no selectivity. It was right for 22 of 50 published cases (44%), where always saying “no selectivity” is right for 25. Of the 25 selective cases it got 6 and had 3 backwards, and it called 9 of the other 25 selective. Where all the functionals agreed it was right for 19 of 38. On 24 further cases it got 11, as does that same guess. This tests the slabs, the energies and that rule together, and says nothing of any one energy's accuracy. The simpler comparisons of rates that are given here weren't tested themselves, and neither they nor the methods' agreement should be read as a forecast of whether or where a film grows. Each surface is one small, ideal patch, which is taken to stay as it is. A rate is that of the most reactive site that was found, however scarce, so a face with few such sites can seem as reactive as one with many. Steps, grain boundaries, dirt, later reactions, the precursor's decomposition in the gas and the growth of nuclei are left out, so a ratio of first steps' rates isn't a film's selectivity. This method's transition states missed our check against measurements: r²SCAN+rVV10 put 18 of 19, mostly of small molecules on silicon and metals, lower against the gas than experiments do, and was off by 0.38 eV on average (76% of their mean size, or 3.7 decades in a rate at 250 °C), and rev-vdW-DF2 by 0.30 eV (59%). A second check judged r²SCAN+rVV10's mean errors by pass marks that we fixed beforehand. Its measurements are mostly of small molecules, and its desorptions mostly of weakly bound ones, near 200 K. The 55 free-energy barriers to desorption from metals were 22% off, mostly too high, which passes, but is no better than guessing one value for all (rev-vdW-DF2 was 30% off, mostly too low, and misses). Without Au and Ag r²SCAN+rVV10's error is 32%, which would miss. The 31 on bare oxides and graphite were 18% off, which passes (rev-vdW-DF2 was 29% off, and misses). The 20 prefactors of desorption were 1.5 decades off, mostly too high, which only just passes, but is no better than guessing one value for all. The 16 free-energy barriers to a first reaction on metals were 26% off, mostly too low, which misses (rev-vdW-DF2 was 26% off, mostly too low, and misses). The 14 free-energy barriers to a layer's decomposition on metals were 51% off, mostly too high, which misses, and is no better than guessing one value for all (rev-vdW-DF2 was 50% off, and misses). The worst was four times too high, in a perfect layer that left its fragments no free site, and 3 more layers gave no value. The 10 chances that a precursor reacts at a collision were 4.2 decades off, too high in 8, which misses, and is no better than guessing one value for all (rev-vdW-DF2 was 4.0 decades off, too high in 8, and misses). About half of those references are our estimates from the dose that saturates a face, whereas the calculation is for its best site. The 12 chances that H₂ or CH₄ reacts at a collision with a metal were 1.6 decades off, too high in 12, which passes (rev-vdW-DF2 was 1.0 decades off, too high in 10, and passes). The 43 full layers' densities were 27% off, which misses. On metals the outcome was right for 42 of 43 molecules that react on heating, and 18 of 27 that leave whole, which misses. Another 5 of its slowest cases hadn't ended. No rate was checked for a precursor of Mo, Ru or Hf, on a native oxide, or for any precursor on a layer.", "definitions": "Energies are electronic ones, in eV, with no zero-point term. A binding energy, a top and a reaction energy count from the surface and the molecule apart, and are negative where they lie lower. A reaction's top is its highest saddle, or what stands in for one, and its products may lie higher still. Its barrier is that top above the whole molecule's bound state, as it's given. No barrier was searched between that state and the gas or a path's start, so the desorption barrier is taken as the binding's size. A reaction's values are those of the site where its path was followed, and its product may lie lower at another. A table of the fastest reaction's rates takes each method's own fastest at each temperature. But on a layer each reaction's way in from the gas was followed too, and gives the top where it's the harder step. A layer's loss counts from the intact layer, with any co-reactant apart. It's that of one of the better-held molecules, so a weaker one may go sooner, and the last ones later. A method that has no value for it is given r²SCAN+rVV10's in the fates. Those and the uptakes are a freshly dosed layer's, before any co-reactant. A star marks what is bound to the surface, and ·H a molecule or ligand that has taken up a hydrogen.", "rates": {"about": "Rates are by transition-state theory, from each named method's energies on r²SCAN+rVV10's structures, with a value for each temperature. The spread is the range of the methods' logarithms. rev-vdW-DF2 and optB88-vdW are close kin, so their agreement shows little. Gases are ideal, with their translation, rigid rotation, symmetry number and spin. Calculated vibrations are r²SCAN+rVV10's harmonic ones, of the whole molecule and of the surface's light atoms that it engages. A small imaginary one counts as real, and any under 50 cm⁻¹ is raised to that. Vibrations from the clean face are r²SCAN+rVV10's harmonic ones for the same sort of state without the inhibitor, so they leave out any entropy that crowding takes. Estimated vibrations come from a rule of ours, which turns a gas's rigid motions into soft vibrations and is fitted to calculated ones, so their prefactors are only typical ones. On 919 calculated states, most of them outside that fit, it misses the free energy's thermal part by 12% on average (about 13-fold in a rate at 280 °C), and by far more with bulky ligands, so it's shifted to match a like calculated state where there is one. Every site is taken to cover 0.2 nm², to match the calculated one, to ignore its neighbours and to trap each molecule that strikes it while it's empty. Desorption follows from that by detailed balance. “At once” marks a constant over kT/h, about 10¹³ s⁻¹, where this theory fails and no spread is given. A reaction's rate is how fast an unreacted site is converted for good, if that were its only reaction. A product can fall back until its by-product leaves, or until a further step uses it up, which is assumed to take a second. Only the time that a site spends unreacted is counted, so a rate can exceed that step's. A layer's group that leaves as a molecule counts as lost only once it's in the gas. An H atom that splits off an arriving molecule on a metal is assumed not to return. The rate includes the wait for a molecule, so it can't exceed the collisions, and methods that all reach that limit may still differ on the barrier. Tunnelling, other conformers and a weakly bound molecule's free gliding are left out, so the spread isn't the whole error. These are single steps on an ideal face, and not rates of growth.", "celsius": [250, 400, 550], "pressures_Pa": {"precursor": 10, "inhibitor": 100, "co-reactant": 100}}, "surfaces": {"Pt(111)": {"is": "bare Pt(111)", "work_function_eV": {"r²SCAN+rVV10": 5.82}}, "HfO₂": {"is": "amorphous HfO₂ with 6.7 OH per nm²", "note": "This is one patch of 1.2 nm² of one glass, whose sites differ from each other and from other patches'.", "slab's_band_edges_from_the_vacuum_eV": {"r²SCAN+rVV10": {"highest_filled": -5.69, "lowest_empty": -1.4}, "HSE06-D3(BJ)": {"highest_filled": -6.39, "lowest_empty": -1.07}}}}, "precursor_on_the_clean_surfaces": {"Pt(111)": {"cell": "1.07 nm², 64 atoms before the gas, 3×3 k-points and 570 eV", "doubts": ["Some of these results are doubtful; see the notes after them."], "whole_molecule": {"held_by": "3 bonds between its Mo and the face's Pt, 2 bonds between its Cl and the face's Pt and 1 bond between its O and the face's Pt", "shortest_distances_Å": {"its Mo to the face's Pt": 2.48, "its Cl to the face's Pt": 2.33, "its O to the face's Pt": 2.1}, "its_most_stretched_bond": "Mo–Cl, by 22%", "bader_charge_of_the_bound_molecule_e": -0.21, "binding_energy_eV": {"r²SCAN+rVV10": -1.71, "rev-vdW-DF2": -1.19, "optB88-vdW": -1.2, "spread": "0.52 eV (30%)"}, "vibrations": "calculated", "desorption": {"log10_prefactor_per_second_at_400_C": 17.3, "log10_rate_constant_per_second": {"r²SCAN+rVV10": [2.1, 5.5, 7.7], "rev-vdW-DF2": [7.1, 9.4, 10.8], "optB88-vdW": [7.0, 9.3, 10.8], "spread": [5.0, 3.9, 3.1]}}}, "fastest_reaction_by_r²SCAN+rVV10_at_400_C": {"equation": "MoO₂Cl₂ → MoO₂Cl* + Cl*", "doubts": ["Some of these results are doubtful; see the notes after them."], "sort": "scission of its Mo–Cl bond", "lengths_at_its_top_Å": {"Mo–Cl, parting": 3.73}, "bader_charge_of_the_gas's_atoms_at_its_end_e": -0.18, "reaction_energy_eV": {"r²SCAN+rVV10": -1.91, "rev-vdW-DF2": -1.33, "optB88-vdW": -1.3, "spread": "0.61 eV (32%)"}, "vibrations": "calculated", "log10_prefactor_per_second_at_400_C": 13.2, "notes_on_the_results": {"doubts": ["By r²SCAN+rVV10 at 400 °C its product mostly falls back, so its rate rests on the assumed further step, and would be higher if that is quicker, as when its parts move apart on the metal or one of them desorbs.", "Another proposed path, which might be lower, came to nothing in DFT.", "One of its bonds parts where no saddle was located, so its saddle is that of another stage."]}}, "notes_on_the_results": {"doubts": ["The bound molecule has a bond far longer than in the gas (Mo–Cl, by 22%), so it's only loosely called whole.", "The program warned of the electronic state or energy of the bound molecule (unconfirmed nonmagnetic state)."]}}, "HfO₂": {"cell": "1.19 nm², 105 atoms before the gas, 1×1 k-points and 540 eV", "doubts": ["Some of these results are doubtful; see the notes after them."], "whole_molecule": {"held_by": "2 bonds between its Mo and the face's O, 1 bond between its O and the face's Hf, 1 hydrogen bond between its Cl and the face's H and 1 hydrogen bond between its O and the face's H", "shortest_distances_Å": {"its Mo to the face's O": 2.07, "its O to the face's Hf": 2.21, "its Cl to the face's H": 2.14}, "its_most_stretched_bond": "Mo–Cl, by 9%", "bader_charge_of_the_bound_molecule_e": -0.22, "binding_energy_eV": {"r²SCAN+rVV10": -1.92, "rev-vdW-DF2": -1.5, "optB88-vdW": -1.7, "HSE06-D3(BJ)": -1.88, "ωB97M-V": -1.86, "spread": "0.42 eV (22%)"}, "vibrations": "calculated", "desorption": {"log10_prefactor_per_second_at_400_C": 18.1, "log10_rate_constant_per_second": {"r²SCAN+rVV10": [0.8, 4.7, 7.1], "rev-vdW-DF2": [4.8, 7.8, 9.7], "optB88-vdW": [3.0, 6.4, 8.5], "HSE06-D3(BJ)": [1.3, 5.0, 7.4], "ωB97M-V": [1.4, 5.1, 7.5], "spread": [4.0, 3.1, 2.6]}}}, "fastest_reaction_by_r²SCAN+rVV10_at_400_C": {"equation": "O–H* + MoO₂Cl₂ → O–MoO₂Cl* + HCl", "doubts": ["Some of these results are doubtful; see the notes after them."], "sort": "exchange of its Cl with the face's O–H", "lengths_at_its_top_Å": {"O–H, parting": 1.37, "H–Cl, forming": 1.44, "Mo–O, forming": 1.89}, "reaction_energy_with_the_by_product_in_the_gas_eV": {"r²SCAN+rVV10": -1.02, "rev-vdW-DF2": -0.77, "optB88-vdW": -0.89, "HSE06-D3(BJ)": -1.1, "ωB97M-V": -1.01, "spread": "0.33 eV (32%)"}, "the_same_with_the_product_settled_to_a_lower_form_which_the_rates_do_not_use_eV": {"r²SCAN+rVV10": -1.22, "rev-vdW-DF2": -0.93, "optB88-vdW": -1.05, "HSE06-D3(BJ)": -1.31, "ωB97M-V": -1.21, "spread": "0.38 eV (31%)"}, "desorption_barrier_of_the_by_product_eV": {"r²SCAN+rVV10": 0.36, "rev-vdW-DF2": 0.33, "optB88-vdW": 0.36, "HSE06-D3(BJ)": 0.38, "ωB97M-V": 0.28, "spread": "0.10 eV (28%)"}, "vibrations": "calculated", "log10_prefactor_per_second_at_400_C": 12.4, "notes_on_the_results": {"doubts": ["An approximate top stands in for its transition state, so its rate is rough.", "Its top is a saddle that a separate search of ours found, and wasn't converged again here."]}}, "other_reactions": [{"equation": "MoO₂Cl₂ → MoO₂Cl* + Cl*", "doubts": ["Some of these results are doubtful; see the notes after them."], "r²SCAN+rVV10": {"reaction_energy_eV": -1.87}, "notes_on_the_results": {"doubts": ["At 400 °C its product mostly falls back.", "One of its bonds parts where no saddle was located, so its saddle is that of another stage.", "Its saddle is very loose, or another motion's."]}}, {"equation": "O–H* + MoO₂Cl₂ → O–MoOCl₂(OH)*", "doubts": ["Some of these results are doubtful; see the notes after them."], "r²SCAN+rVV10": {"reaction_energy_eV": -1.96}, "notes_on_the_results": {"doubts": ["At 400 °C its product mostly falls back.", "Its reaction energy is that of a lower form of the product, to which no way was calculated."]}}], "notes_on_the_results": {"doubts": ["D3's coefficients for Mo switch near these structures, by a step of about 0.09 eV for each such atom, so HSE06-D3(BJ)'s values are less sure."]}}}, "inhibitor_on_the_clean_surfaces": {"Pt(111)": {"cell": "1.07 nm², 64 atoms before the gas, 3×3 k-points and 570 eV", "doubts": ["Some of these results are doubtful; see the notes after them."], "whole_molecule": {"held_by": "4 bonds between its C and the face's Pt", "shortest_distances_Å": {"its C to the face's Pt": 2.01}, "its_most_stretched_bond": "C–C, by 16%", "bader_charge_of_the_bound_molecule_e": 0.02, "binding_energy_eV": {"r²SCAN+rVV10": -3.26, "rev-vdW-DF2": -2.85, "optB88-vdW": -2.79, "spread": "0.47 eV (14%)"}, "vibrations": "calculated", "desorption": {"log10_prefactor_per_second_at_400_C": 18.6, "log10_rate_constant_per_second": {"r²SCAN+rVV10": [-12.0, -5.2, -0.9], "rev-vdW-DF2": [-8.0, -2.1, 1.7], "optB88-vdW": [-7.5, -1.6, 2.0], "spread": [4.5, 3.6, 2.9]}}}, "fastest_reaction_by_r²SCAN+rVV10_at_400_C": {"equation": "hexyne → C₆H₉* + H*, by C–H scission", "doubts": ["Some of these results are doubtful; see the notes after them."], "sort": "scission of one of its C–H bonds", "lengths_at_its_top_Å": {"C–H, parting": 1.53}, "bader_charge_of_the_gas's_atoms_at_its_end_e": -0.08, "reaction_energy_eV": {"r²SCAN+rVV10": -3.31, "rev-vdW-DF2": -2.77, "optB88-vdW": -2.6, "spread": "0.71 eV (21%)"}, "vibrations": "calculated", "log10_prefactor_per_second_at_400_C": 12.8, "notes_on_the_results": {"doubts": ["By r²SCAN+rVV10 at 400 °C its H could return within a second, so its rate holds only if that H is carried off.", "Its reaction energy is that of a lower form of the product, to which no way was calculated."]}}, "notes_on_the_results": {"doubts": ["The program warned of the electronic state or energy of the bound molecule (unconfirmed nonmagnetic state)."]}}, "HfO₂": {"cell": "1.19 nm², 105 atoms before the gas, 1×1 k-points and 540 eV", "whole_molecule": {"held_by": "no bond or hydrogen bond, going by distances", "shortest_distances_Å": {"its C to the face's Hf": 2.91}, "bader_charge_of_the_bound_molecule_e": 0.02, "binding_energy_eV": {"r²SCAN+rVV10": -0.95, "rev-vdW-DF2": -0.77, "optB88-vdW": -1.01, "HSE06-D3(BJ)": -1.05, "ωB97M-V": -1.04, "spread": "0.28 eV (29%)"}, "vibrations": "calculated", "desorption": {"log10_prefactor_per_second_at_400_C": 16.7, "log10_rate_constant_per_second": {"r²SCAN+rVV10": [8.8, 10.6, 11.7], "rev-vdW-DF2": [10.6, 12.0, 12.8], "optB88-vdW": [8.3, 10.2, 11.3], "HSE06-D3(BJ)": [7.9, 9.9, 11.1], "ωB97M-V": [8.0, 10.0, 11.2], "spread": [2.7, 2.1, 1.7]}}}, "fastest_reaction_by_r²SCAN+rVV10_at_400_C": {"equation": "O–H* + hexyne → O–(hexyne·H)*", "doubts": ["Some of these results are doubtful; see the notes after them."], "sort": "addition of the face's O–H across its C≡C bond", "lengths_at_its_top_Å": {"O–H, parting": 0.99, "O–H, forming": 1.73, "O–C, forming": 2.08}, "bader_charge_of_the_gas's_atoms_at_its_end_e": 0.55, "reaction_energy_eV": {"r²SCAN+rVV10": -1.93, "rev-vdW-DF2": -1.78, "optB88-vdW": -1.92, "HSE06-D3(BJ)": -2.05, "ωB97M-V": -1.83, "spread": "0.27 eV (14%)"}, "vibrations": "calculated", "log10_prefactor_per_second_at_400_C": 10.8, "notes_on_the_results": {"doubts": ["Its top is that of an earlier step, on the one way that DFT traced back from its path's start, and another way might be lower."]}}}}, "inhibitor_layers": {"Pt(111)": {"form": "a layer of C₆H₉ from hexyne, held by C–Pt bonds (hexyne → C₆H₉* + ½ H₂)", "molecules_in_the_cell": 5, "molecules_per_nm2": 3.0, "height_Å": 4.7, "bonds_to_the_face": {"C–Pt": {"for_each_molecule": 5.0, "mean_Å": 2.1}}, "share_of_the_face_hidden_from_above": 0.93, "widest_opening_from_above_Å": 1.5, "widest_opening_with_one_missing_Å": 3.7, "energy_of_adding_the_first_eV": {"r²SCAN+rVV10": -2.93, "rev-vdW-DF2": -2.52, "optB88-vdW": -2.41, "spread": "0.52 eV (18%)"}, "loss_by_H₂": {"equation": "C₆H₉* + H₂ → hexyne + H*", "doubts": ["Some of these results are doubtful; see the notes after them."], "reaction_energy_with_the_by_product_in_the_gas_eV": {"r²SCAN+rVV10": 1.59, "rev-vdW-DF2": 1.3, "optB88-vdW": 1.25, "spread": "0.34 eV (21%)"}, "vibrations": "calculated", "log10_rate_per_molecule_per_second": {"r²SCAN+rVV10": [-4.4, -0.9, 0.8], "rev-vdW-DF2": [-2.3, -0.8, 0.2], "optB88-vdW": [-3.7, -1.9, -0.7], "spread": [2.1, 1.1, 1.5]}, "notes_on_the_results": {"doubts": ["The layer is crowded, in that its weakest molecule gains 1.6 eV less than a lone one in r²SCAN+rVV10. Any one molecule's loss can relieve that, so a fast loss may only thin the layer."]}}}, "HfO₂": {"no_layer": "No layer was built, since by r²SCAN+rVV10 the whole molecule leaves within a second even at 100 °C, and no reaction that was found would leave a lasting product within an hour at 1 kPa and up to 400 °C."}}, "precursor_on_a_full_layer": {"Pt(111)": {"cell": "1.67 nm², with 175 atoms in the slab and its layer, 2×2 k-points and a cutoff of 570 eV", "not_searched": ["No attack on the inhibitor was searched, since none of the usual sorts suits it and this precursor."], "whole_molecule": {"held_by": "no bond or hydrogen bond, going by distances", "shortest_distances_Å": {"its O to an inhibitor's H": 2.4}, "height_of_its_Mo_above_the_undisturbed_layer's_highest_heavy_atom_Å": 1.5, "bader_charge_of_the_bound_molecule_e": -0.37, "binding_energy_eV": {"r²SCAN+rVV10": -0.73, "rev-vdW-DF2": -0.64, "optB88-vdW": -0.83, "spread": "0.19 eV (26%)"}, "vibrations": "estimated", "desorption": {"log10_prefactor_per_second_at_400_C": 16.4, "log10_rate_constant_per_second": {"r²SCAN+rVV10": [10.8, 12.1, 12.8], "rev-vdW-DF2": [11.7, 12.8, "at once"], "optB88-vdW": [9.8, 11.3, 12.2], "spread": [1.9, 1.5, null]}}}, "fastest_reaction_by_r²SCAN+rVV10_at_400_C": {"equation": "MoO₂Cl₂ → MoO₂Cl* + Cl*", "doubts": ["Some of these results are doubtful; see the notes after them."], "sort": "scission of its Mo–Cl bond", "lengths_at_its_top_Å": {"Mo–Cl, parting": 3.42}, "reaction_energy_eV": {"r²SCAN+rVV10": 0.9, "rev-vdW-DF2": 1.25, "optB88-vdW": 1.16, "spread": "0.35 eV (39%)"}, "vibrations": "from the clean face and estimated", "log10_prefactor_per_second_at_400_C": 12.3, "notes_on_the_results": {"doubts": ["By r²SCAN+rVV10 at 400 °C its product mostly falls back, so its rate rests on the assumed further step, and would be higher if that is quicker.", "Its saddle wasn't followed down to the reactants and the products."]}}}}, "precursor_on_a_layer_with_one_molecule_missing": {"Pt(111)": {"cell": "1.67 nm², with 160 atoms in the slab and its layer, 2×2 k-points and a cutoff of 570 eV", "not_searched": ["No further reaction was searched, since in the learned potential the precursor reacts freely with the face itself."], "whole_molecule": {"held_by": "bonding of its Mo to the face's Pt, bonding of its Cl to the face's Pt and bonding of its O to the face's Pt", "shortest_distances_Å": {"its O to the face's Pt": 2.17, "its Cl to the face's Pt": 2.4, "its Mo to the face's Pt": 2.56}, "height_of_its_Mo_above_the_undisturbed_layer's_highest_heavy_atom_Å": -1.6, "bader_charge_of_the_bound_molecule_e": -0.48, "binding_energy_eV": {"r²SCAN+rVV10": -1.54, "rev-vdW-DF2": -1.12, "optB88-vdW": -1.22, "spread": "0.42 eV (27%)"}, "vibrations": "estimated", "desorption": {"log10_prefactor_per_second_at_400_C": 17.4, "log10_rate_constant_per_second": {"r²SCAN+rVV10": [3.2, 6.4, 8.4], "rev-vdW-DF2": [7.3, 9.6, 11.0], "optB88-vdW": [6.3, 8.8, 10.3], "spread": [4.1, 3.2, 2.6]}}}}}, "comparison": {"about": "These are calculated steps on ideal slabs, and no forecast of whether or where a film grows, even where the methods agree. A rule that we built on such steps called 22 of 50 published cases of selective deposition rightly (44%), where always saying “no selectivity” gets 25. What follows comes from the same states as the rates above. The precursor's uptake is how often an empty site gains it for at least a second. Where the bound molecule stays that long, every collision is assumed to count, less any that a calculated saddle before that state turns back. Otherwise it's the collisions times the chance of its likeliest reaction that leaves its central atom there. It has a range where a product can fall back or carry that atom off, or where the whole molecule, if it ignored its neighbours, would fill most sites but leaves within a second, as the further step that uses that state up takes a second or no time. Where r²SCAN+rVV10 has a by-product leave within that second, its calculated exit is the further step, and gives no range. By our own criterion the inhibitor stays where a lone molecule takes the layer's form within 100 s at 100 Pa, and then can't return to the gas within a second. A form that loses an H to a metal, or an acidic one to a bare metallic nitride's N or a metal's adsorbed O (whose hop to the metal is assumed), stays instead unless it's over 0.2 eV uphill in free energy, with that H adsorbed or gone as H₂ at 0.1 Pa, and always where we lack the H's energy. The layer is then taken to be complete, unless heat removes one of its molecules, or takes one over the top of a scission on a metal (other than a β hydrogen's), within a second, which may only thin it, and the precursor then has no rate. Nor has it where a form that wouldn't last crosses such a top, or loses one of two fragments other than H, sooner than it returns to the gas. Otherwise, where no form stays the surface is taken to be clean, though a few molecules may still break there, and where only another form does, whose layer wasn't calculated, the precursor has no rate. A layer is full by our own cut-off on what a further molecule gains, and a missing molecule's site is as it was before the inhibitor came. Further bonds, cross-links and reactions of a molecule's leftover ligands are left out, and only a few sorts of loss were searched. A form that has given off a by-product is assumed not to return, though on a hydroxylated oxide it might, by taking a neighbouring OH's proton.", "the_inhibitor's_fate": {"Pt(111)": {"note": "These leave out its decomposition, which has no calculated rate.", "r²SCAN+rVV10": ["stays unless it decomposes", "stays unless it decomposes", "stays unless it decomposes"], "rev-vdW-DF2": ["stays unless it decomposes", "stays unless it decomposes", "stays but may not fill its layer"], "optB88-vdW": ["stays unless it decomposes", "stays unless it decomposes", "stays but may not fill its layer"]}, "HfO₂": {"r²SCAN+rVV10": ["reacts too slowly to stay", "reacts too slowly to stay", "reacts too slowly to stay"], "rev-vdW-DF2": ["reacts too slowly to stay", "reacts too slowly to stay", "reacts too slowly to stay"], "optB88-vdW": ["reacts too slowly to stay", "reacts too slowly to stay", "reacts too slowly to stay"], "HSE06-D3(BJ)": ["reacts too slowly to stay", "reacts too slowly to stay", "reacts too slowly to stay"], "ωB97M-V": ["reacts too slowly to stay", "reacts too slowly to stay", "reacts too slowly to stay"]}}, "log10_of_the_precursor's_uptake_on_Pt(111)_over_that_on_HfO₂": {"without the inhibitor": {"r²SCAN+rVV10": [-0.2, "-3.6 to 0.0", "-6.0 to 0.0"], "rev-vdW-DF2": ["-5.3 to 0.0", "-7.9 to 0.0", "-9.4 to 0.1"], "optB88-vdW": ["-5.6 to 0.0", "-8.1 to 0.0", "-9.7 to 0.0"], "spread": [5.4, 4.5, 3.7]}}, "at_400_C": {"the inhibitor": "By r²SCAN+rVV10, on Pt(111) the inhibitor stays unless it decomposes, and on HfO₂ it reacts too slowly to stay. On Pt(111) H₂ removes a better-held molecule of the layer in about 10^1 s (C₆H₉* + H₂ → hexyne + H*, +1.6 eV), which may only thin it, as it's crowded. What that leaves can differ from the calculated gap. On Pt(111) no rate is given for the layer's loss by heat.", "without the inhibitor": "By r²SCAN+rVV10, on Pt(111) the precursor is taken up by reacting (MoO₂Cl₂ → MoO₂Cl* + Cl*), at about 10^1 s⁻¹, or at about 10^4 s⁻¹ if that product, which can fall back, is used up at once. On Pt(111) part of that reaction's way has no calculated top, so the rate may be too high. On Pt(111) that reaction may have an easier way than the one that is given, so the rate may be too low. On HfO₂ the precursor is taken up by reacting (O–H* + MoO₂Cl₂ → O–MoO₂Cl* + HCl), at very roughly 10^4 s⁻¹. On HfO₂ the top is approximate, so the rate is rough. Its calculated uptake is left undecided between the two by all 3 methods. It's over 1 s⁻¹ on both by r²SCAN+rVV10."}}}